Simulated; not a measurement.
{"film": "amorphous Ga–Zn oxide (Ga:Zn = 1:5)", "defect": "an oxygen vacancy", "method": "Plane-wave PAW DFT in VASP 6.6.1, with the potentials In_d, Ga_d_GW, Zn, O and H, at 450 eV, in a periodic amorphous cell of about 72 metal atoms, made self-consistent at the one k-point (¼, ¼, ¼). Each run begins with a rough one in PBEsol, which in a charged cell gives a BRMIX warning, as it starts from neutral atoms. Every run is a single point at a structure that r²SCAN relaxed in our DFT code, in a cell that a learned potential had quenched. A defect's structure is a minimum from a search about one site. It needn't be the lowest there, nor its charge the stable one. The cell has one defect for about 100 O, and a uniform background cancels any charge. Its O are matched to the perfect film's by the least movement, which also names any vacant site, and a distance from the defect is from the nearest of that site and its H. The O K edge is the absorption of X-rays by one O's 1s electron, in the dipole approximation, as the mean of three polarisations. The cell is made self-consistent, without spin, with a whole 1s electron or half of one taken from that O and from the cell, in the meta-GGA r²SCAN or LAK. With that density held, the empty levels are found at four special k-points. A line's energy is its level, plus the cost in total energy of the whole hole in the same functional, plus one constant for each method, which puts crystalline ZnO's highest peak at 537.6 eV, the median of seven published spectra, which span 1.1 eV. Lines are Gaussians, 1 eV wide at half height, and there are no vibrations or excitations of a second electron. Everything is for 528 to 548 eV. The edge is where the cross-section first reaches 0.25 Mb, the mean energy is weighted by it, and a peak is a maximum that stands out by 3% of the highest. An initial-state shift is the depth of r²SCAN's 1s level with no hole, less the mean in the perfect cell. For that, the levels of the half of the atoms that lie furthest from the defect are aligned with the perfect cell's. The O is the hydroxyl's, or at a vacancy the one within 4 Å whose level the vacancy changes most, up or down. It's compared with the O at the same site of the perfect film. A film's spectrum would be the mean over all its O. The initial-state shifts aren't corrected for the charged defect's periodic images or background. In, Ga and Zn count as bonded to O within 2.65, 2.35 and 2.5 Å, and to H within 2.45, 2.2 and 2.25, and H to O within 1.3.", "film's_making": "The film is modelled by 7 cubic, periodic and stoichiometric cells of 150 atoms, with no surface and no hydrogen of their own. A learned potential cooled each from a melt, at 30 K/ps from 1,900 to 700 K, at no pressure. Most compositions were cooled more slowly, but those like this one then tend to crystallise. 1 more of this film's cells was dropped for beginning to crystallise. r²SCAN relaxed the cells to zero pressure, though a cube keeps a shear stress of about 1 GPa, and aged them: it put a vacancy (neutral, and +2) or a proton at each O, or a hydride beside each metal atom, relaxed, undid that and relaxed again, and kept any form that was over 0.04 eV lower with no O–O or metal–metal bond. A wider search can still find lower ones. A sputtered or ALD film isn't made so, and its structure may differ.", "known_errors": "At three sites in r²SCAN with a whole hole, a 3×3×3 mesh in place of the four k-points changed the cross-section by 1% on average, and moved the edge and peaks by at most 0.1 eV, though a faint peak can come or go. No larger cell was tried, and no second code has repeated a spectrum.", "lab_check": "Six measured peaks of crystalline β-Ga₂O₃, In₂O₃ and Mg(OH)₂ were compared with our nearest ones. On the scale that we had fixed beforehand, from the highest peaks of ZnO and MgO, r²SCAN's with a whole hole were 1.0 eV off on average, or 30% of the peaks' spacing, which misses our bar of 15%. That matched different peaks of MgO, so after seeing the spectra we set the scale here on ZnO alone. On it the miss is 0.5 eV (15%) with a whole hole in either functional, which is no fresh test. Half a hole does as well on the oxides, but gives no separate first peak in the hydroxide. The heights weren't checked, and we found no measured spectrum of a film like these or of a defect.", "series": "O K edges: oxygen vacancies in amorphous Ga–Zn oxide (Ga:Zn = 1:5)", "cell": {"name": "cell 1, site 86", "atoms_with_no_defect": "Ga12 Zn60 O78", "side_Å": 12.43, "film's_density_g/cm³": 5.27}, "charge": "+2", "metals_about_the_vacant_site_in_the_perfect_film": "GaZn3", "atoms_within_4_Å_of_the_defect_or_described_below,_by_their_numbers_in_this_cell,_xyz_in_Å": "the vacant site: 0.00 0.00 0.00; Zn 62: 0.43 1.05 -1.95; Zn 64: -1.75 1.65 0.22; O 88: -0.98 -1.80 1.48; O 102: -0.40 2.41 -0.92; O 95: -2.64 0.07 -0.14; Ga 0: -2.08 -1.66 0.03; O 82: 1.11 -2.36 -0.65; Zn 28: 2.30 -1.32 0.45; Zn 54: 0.01 -2.19 -2.32; O 127: 0.40 -0.46 -3.14; O 148: 2.02 2.30 1.04; O 99: 2.37 1.04 -1.98; O 119: -1.83 -2.32 -1.64; Zn 18: 3.22 1.38 -0.25; Zn 43: 0.15 -3.40 1.02; O 108: 1.88 -2.31 2.03; O 77: 1.01 0.17 3.53; Zn 26: 0.82 3.63 0.24; Zn 27: 1.85 1.84 2.87; O 110: 3.85 -0.28 0.55; O 73: -2.60 2.54 1.64", "about_this_form": ["A wider search in r²SCAN has since found a lower form at this site and charge."], "O": "atom 102", "is": "the most changed O within 4 Å", "neighbours_(and_how_many_O_each_metal_has)": "Zn at 1.90 Å (3 O), Zn at 1.92 Å (3 O), Zn at 1.97 Å (4 O), Zn at 2.08 Å (4 O)", "from_the_defect_Å": 2.61, "in_the_perfect_film": "Zn at 1.89 Å (4 O), Zn at 1.96 Å (4 O), Zn at 1.99 Å (4 O), Zn at 2.00 Å (4 O)", "moved_from_there_Å": 0.15, "initial-state_shift_in_r²SCAN_eV": 1.43, "of_which_the_change_from_the_perfect_film_eV": 0.87, "absorption_in_the_perfect_film": {"cross-section_in_Mb_at_every_0.5_eV_from_528_eV": {"r²SCAN, whole hole": "0.00 0.00 0.00 0.00 0.00 0.00 0.00 0.02 0.09 0.26 0.57 0.90 1.15 1.25 1.19 1.10 0.96 0.80 0.75 0.68 0.57 0.54 0.51 0.46 0.46 0.45 0.42 0.42 0.43 0.43 0.46 0.48 0.46 0.40 0.36 0.35 0.35 0.36 0.39 0.43 0.46", "r²SCAN, half a hole": "0.00 0.00 0.00 0.00 0.00 0.00 0.02 0.06 0.15 0.30 0.50 0.73 0.94 1.12 1.29 1.32 1.15 1.04 1.01 0.87 0.76 0.73 0.65 0.63 0.64 0.56 0.50 0.50 0.50 0.52 0.55 0.58 0.52 0.46 0.43 0.41 0.41 0.42 0.46 0.49 0.50", "LAK, whole hole": "0.00 0.00 0.00 0.00 0.00 0.00 0.01 0.03 0.12 0.34 0.68 0.98 1.17 1.21 1.10 0.99 0.85 0.72 0.71 0.64 0.55 0.53 0.50 0.45 0.45 0.45 0.42 0.41 0.40 0.40 0.42 0.45 0.43 0.38 0.35 0.35 0.34 0.36 0.39 0.43 0.47"}, "peaks_in_eV_(and_Mb)": {"r²SCAN, whole hole": "534.5 (1.25), 543.5 (0.48)", "r²SCAN, half a hole": "535.3 (1.34), 543.4 (0.58)", "LAK, whole hole": "534.3 (1.22), 543.6 (0.45)"}, "edge_eV": {"r²SCAN, whole hole": 532.48, "r²SCAN, half a hole": 532.34, "LAK, whole hole": 532.33}, "mean_energy_eV": {"r²SCAN, whole hole": 538.69, "r²SCAN, half a hole": 538.91, "LAK, whole hole": 538.6}}, "absorption_with_the_defect": {"cross-section_in_Mb_at_every_0.5_eV_from_528_eV": {"r²SCAN, whole hole": "0.00 0.00 0.00 0.00 0.00 0.00 0.00 0.03 0.07 0.17 0.54 1.15 1.47 1.33 1.21 1.05 0.85 0.75 0.70 0.68 0.67 0.58 0.49 0.42 0.39 0.38 0.39 0.42 0.40 0.35 0.34 0.35 0.37 0.39 0.39 0.39 0.40 0.40 0.39 0.41 0.42", "r²SCAN, half a hole": "0.00 0.00 0.00 0.00 0.00 0.00 0.01 0.03 0.10 0.25 0.53 0.93 1.19 1.28 1.34 1.27 1.13 1.01 0.94 0.98 0.90 0.75 0.64 0.55 0.51 0.51 0.53 0.51 0.46 0.42 0.40 0.41 0.44 0.45 0.44 0.44 0.44 0.43 0.44 0.45 0.48", "LAK, whole hole": "0.00 0.00 0.00 0.00 0.00 0.00 0.01 0.05 0.10 0.26 0.77 1.31 1.34 1.17 1.11 0.96 0.79 0.69 0.65 0.66 0.65 0.56 0.47 0.41 0.38 0.37 0.40 0.42 0.37 0.32 0.32 0.33 0.35 0.36 0.37 0.37 0.39 0.39 0.38 0.39 0.41"}, "peaks_in_eV_(and_Mb)": {"r²SCAN, whole hole": "534.0 (1.47), 541.5 (0.42)", "r²SCAN, half a hole": "535.0 (1.34)", "LAK, whole hole": "533.7 (1.39), 541.4 (0.42)"}, "edge_eV": {"r²SCAN, whole hole": 532.67, "r²SCAN, half a hole": 532.5, "LAK, whole hole": 532.49}, "mean_energy_eV": {"r²SCAN, whole hole": 538.49, "r²SCAN, half a hole": 538.68, "LAK, whole hole": 538.37}}, "change_from_the_perfect_film_eV": {"edge": {"r²SCAN, whole hole": 0.19, "r²SCAN, half a hole": 0.16, "LAK, whole hole": 0.16}, "mean energy": {"r²SCAN, whole hole": -0.19, "r²SCAN, half a hole": -0.23, "LAK, whole hole": -0.23}}, "run_times": ["r²SCAN ground state, with core levels and field gradients, in VASP, 2 runs (149 to 150 atoms): 291 to 417 s each on 16 vCPUs (AMD EPYC, Intel Xeon).", "r²SCAN single point with a core hole, and its absorption at that density, in VASP, 2 runs (149 to 150 atoms): 875 to 1,370 s each on 16 vCPUs (AMD EPYC).", "r²SCAN single point with half a core hole, and its absorption at that density, in VASP, 2 runs (149 to 150 atoms): 1,355 to 1,780 s each on 16 vCPUs (AMD EPYC).", "LAK single point with a core hole, and its absorption at that density, in VASP, 2 runs (149 to 150 atoms): 1,178 to 1,248 s each on 16 vCPUs (Intel Xeon).", "LAK ground state, with core levels and field gradients, in VASP, 2 runs (149 to 150 atoms): 364 to 472 s each on 16 vCPUs (AMD EPYC)."]}